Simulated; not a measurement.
{"material": "amorphous Al₈₂Zr₁₈ oxide", "family": "amorphous high-κ oxides", "design": {"base": "Al", "second": "Zr", "second_percent": 18, "third": null, "third_percent": 0, "fourth": null, "fourth_percent": 0, "nitrogen": 0}, "nominal_atomic_percent": {"Al": 31.66, "O": 61.39, "Zr": 6.95}, "method": "One cell of this glass, which learned potentials quenched from the melt and DFT then relaxed. One cell's values scatter about the glass's. Springs kept the hot anions from pairing. So fast a quench leaves more disorder than a real glass has, and the composition may really crystallise or unmix. VASP then calculated the cells in r²SCAN+rVV10 at one k-point, without spin. A cell counts as relaxed if no force is over 0.15 eV/Å. A learned potential proposes how the ions follow a strain or a field, and directions in which it slides are pinned. That can leave one cell's modulus a fifth too high. The moduli are Voigt's averages, an upper bound. Neighbours are counted within 1.32 times the cation's usual distance to its three nearest anions, and their means are over the cations. The mean bond length averages each kind of bond's median. The formation energy is from the elements' crystals and molecules, whose runs had their own cutoff and k-meshes, with no correction. The electrons' responses are plain r²SCAN's. The spectrum is of independent electrons on a finer mesh, with the empty bands raised by HSE06's shift. Tauc's line is fitted where α is 30,000 to 200,000 per cm, and no gap is given where it ends well below the cells' lowest transitions. The index is at 633 nm, from ε∞ in a finite field, with that spectrum's dispersion.", "check_against_measurements": {"summary": "Against measurements on dense films and bulk glasses of oxides and oxynitrides, this method's mean error, and its root-mean-square error in a change, were: density 1% low and 5% (45 cases); Young's modulus 18% low and 21% (29 cases); index 1% high and 3% (34 cases); dielectric constant κ 3% low and 37% (76 cases); Tauc gap 13% low and 23% (31 cases, and 1 with no value). Over amorphous materials of all sorts, they were 1% high and 2% for 50 bond lengths, and 1% high and 13% for 53 coordination numbers. No formation energy or thermal conductivity was compared.", "properties": {"density": {"bar": "met", "least_change_taken_as_resolved": "12%"}, "Young's modulus": {"bar": "missed, with an error in a change of 21% (23% among films), against a bar of 11% and 64% for predicting no change", "least_change_taken_as_resolved": "26%"}, "refractive index": {"bar": "missed, with an error in a change of 4.1% among films, against a bar of 3.5% and 19% for predicting no change", "least_change_taken_as_resolved": "7%"}, "dielectric constant κ": {"bar": "missed, with an error in a change of 37% (45% among films), against a bar of 15% and 90% for predicting no change", "least_change_taken_as_resolved": "57%"}, "Tauc gap": {"bar": "missed, with an error in a change of 23%, against a bar of 9% and 39% for predicting no change", "least_change_taken_as_resolved": "26%"}, "mean bond length": {"bar": "missed, with an error in a change of 2.7% among films, against a bar of 2% and 22% for predicting no change", "least_change_taken_as_resolved": "4%"}, "mean coordination number": {"bar": "missed, with an error in a change of 13% (15% among films), against a bar of 10% and 69% for predicting no change", "least_change_taken_as_resolved": "17%"}}}, "atoms_in_the_cell": {"Al": 32, "O": 62, "Zr": 7}, "density_g_per_cm3": 3.658, "youngs_modulus_gpa": 162.437, "mean_coordination": 4.872, "mean_bond_length_angstrom": 1.881, "formation_energy_ev_per_atom": -3.307, "static_dielectric_constant": 9.9, "refractive_index": 1.781, "tauc_gap_ev": 5.66, "bulk_modulus_gpa": 126.443, "shear_modulus_gpa": 63.161, "electronic_dielectric_constant": 3.109, "hse06_gap_between_levels_at_gamma_ev": 5.661, "failures": [], "structure_from_the_learned_potential": {"cubic_cell_side_angstrom": 10.441, "positions_angstrom": {"Al": [[8.224, 5.34, 8.145], [4.976, 2.444, 7.651], [9.138, 5.988, 1.675], [3.141, 2.05, 3.996], [7.448, 3.197, 9.74], [0.85, 6.07, 8.58], [10.277, 5.373, 5.825], [6.714, 7.004, 3.685], [10.347, 9.941, 1.357], [3.957, 5.237, 3.739], [7.787, 7.391, 6.182], [1.262, 8.631, 7.674], [0.453, 1.45, 4.505], [1.012, 4.34, 3.197], [9.779, 2.573, 7.519], [0.23, 0.732, 9.316], [5.521, 10.041, 2.931], [7.359, 4.219, 2.206], [2.223, 4.965, 0.971], [2.316, 7.143, 5.665], [1.885, 3.703, 8.357], [2.751, 9.505, 4.615], [0.739, 7.465, 3.42], [3.3, 10.439, 8.874], [2.227, 8.12, 10.424], [9.074, 3.16, 4.289], [9.147, 10.082, 6.679], [5.078, 5.716, 6.387], [7.599, 0.25, 0.515], [3.098, 10.378, 1.395], [4.4, 7.327, 1.603], [9.984, 2.611, 1.311]], "O": [[3.603, 3.529, 8.177], [4.502, 3.539, 3.702], [7.096, 9.346, 9.789], [6.056, 0.666, 1.406], [2.389, 7.959, 3.858], [0.421, 1.183, 0.699], [9.424, 0.859, 7.899], [1.941, 0.538, 4.176], [6.421, 1.662, 6.696], [0.698, 4.572, 7.217], [9.93, 8.66, 7.366], [9.787, 0.071, 5.083], [4.489, 9.637, 4.439], [5.31, 6.746, 0.167], [3.751, 4.036, 0.613], [0.884, 7.741, 9.404], [10.011, 4.596, 4.25], [7.447, 3.424, 3.776], [6.572, 0.642, 4.156], [9.591, 6.04, 8.962], [4.338, 0.748, 7.736], [1.584, 10.211, 8.541], [8.409, 7.597, 4.472], [1.687, 9.399, 1.086], [8.801, 7.362, 0.719], [8.327, 1.881, 0.116], [5.172, 8.711, 7.212], [8.521, 3.525, 8.255], [7.591, 9.357, 6.134], [9.835, 2.09, 3.114], [2.299, 8.938, 6.203], [0.701, 6.683, 5.061], [2.825, 6.763, 0.902], [8.676, 5.743, 6.446], [8.622, 10.304, 1.897], [0.78, 2.373, 8.61], [4.22, 1.621, 5.332], [2.521, 5.151, 2.832], [5.563, 4.004, 6.463], [9.743, 9.789, 10.082], [4.848, 6.197, 8.063], [5.719, 2.671, 9.31], [6.64, 8.663, 3.036], [10.314, 8.918, 2.907], [3.677, 1.281, 2.438], [3.496, 0.903, 10.382], [4.281, 9.112, 1.826], [9.792, 2.494, 5.742], [1.76, 4.975, 9.615], [3.618, 5.899, 5.383], [1.833, 6.905, 7.376], [0.295, 6.156, 2.334], [0.981, 3.716, 1.516], [3.632, 8.781, 9.492], [1.641, 2.958, 4.235], [5.035, 6.429, 2.995], [6.982, 4.939, 9.378], [8.914, 4.173, 1.333], [6.282, 6.638, 5.444], [7.463, 7.243, 8.038], [6.306, 3.601, 1.025], [7.597, 5.881, 2.621]], "Zr": [[5.538, 10.289, 6.112], [8.993, 8.048, 9.391], [4.783, 2.24, 0.901], [4.983, 4.904, 9.597], [5.942, 2.621, 4.95], [8.442, 9.515, 3.784], [5.655, 8.059, 8.968]]}}, "structure_relaxed_by_dft": {"cubic_cell_side_angstrom": 10.422, "positions_angstrom": {"Al": [[8.204, 5.331, 8.131], [4.978, 2.443, 7.63], [9.12, 5.982, 1.671], [3.135, 2.048, 3.996], [7.433, 3.195, 9.723], [0.849, 6.056, 8.562], [10.258, 5.357, 5.808], [6.704, 6.993, 3.681], [10.332, 9.923, 1.355], [3.952, 5.22, 3.732], [7.783, 7.377, 6.171], [1.26, 8.614, 7.657], [0.45, 1.448, 4.496], [1.004, 4.335, 3.187], [9.755, 2.565, 7.506], [0.226, 0.734, 9.303], [5.514, 10.022, 2.918], [7.336, 4.222, 2.199], [2.217, 4.952, 0.97], [2.322, 7.124, 5.655], [1.885, 3.693, 8.339], [2.745, 9.483, 4.6], [0.739, 7.453, 3.416], [3.29, 0.003, 8.853], [2.218, 8.098, 10.407], [9.05, 3.153, 4.277], [9.122, 10.061, 6.671], [5.075, 5.704, 6.384], [7.585, 0.251, 0.505], [3.096, 10.356, 1.385], [4.396, 7.309, 1.601], [9.958, 2.606, 1.301]], "O": [[3.601, 3.52, 8.162], [4.497, 3.522, 3.682], [7.081, 9.342, 9.758], [6.049, 0.664, 1.409], [2.394, 7.935, 3.849], [0.425, 1.184, 0.696], [9.401, 0.853, 7.889], [1.938, 0.539, 4.18], [6.422, 1.655, 6.682], [0.701, 4.563, 7.199], [9.905, 8.632, 7.346], [9.769, 0.076, 5.081], [4.479, 9.63, 4.421], [5.302, 6.736, 0.169], [3.743, 4.028, 0.623], [0.878, 7.729, 9.385], [9.985, 4.589, 4.232], [7.428, 3.425, 3.764], [6.561, 0.641, 4.147], [9.573, 6.029, 8.949], [4.344, 0.743, 7.726], [1.576, 10.198, 8.516], [8.404, 7.584, 4.462], [1.683, 9.381, 1.081], [8.784, 7.367, 0.729], [8.317, 1.885, 0.124], [5.141, 8.685, 7.19], [8.505, 3.518, 8.246], [7.574, 9.329, 6.132], [9.812, 2.084, 3.105], [2.294, 8.921, 6.189], [0.706, 6.665, 5.051], [2.82, 6.746, 0.903], [8.663, 5.731, 6.434], [8.603, 10.283, 1.887], [0.776, 2.366, 8.592], [4.208, 1.626, 5.341], [2.516, 5.139, 2.829], [5.562, 3.995, 6.461], [9.727, 9.772, 10.063], [4.834, 6.187, 8.055], [5.713, 2.663, 9.295], [6.631, 8.647, 3.03], [10.308, 8.911, 2.907], [3.667, 1.27, 2.44], [3.487, 0.905, 10.359], [4.28, 9.091, 1.814], [9.763, 2.495, 5.734], [1.763, 4.965, 9.597], [3.616, 5.877, 5.377], [1.839, 6.892, 7.367], [0.293, 6.149, 2.331], [0.969, 3.711, 1.507], [3.615, 8.767, 9.475], [1.635, 2.957, 4.227], [5.03, 6.409, 2.99], [6.967, 4.935, 9.363], [8.891, 4.172, 1.326], [6.274, 6.627, 5.435], [7.442, 7.219, 8.019], [6.289, 3.605, 1.014], [7.584, 5.879, 2.614]], "Zr": [[5.524, 10.267, 6.102], [8.972, 8.034, 9.372], [4.774, 2.237, 0.913], [4.967, 4.888, 9.585], [5.94, 2.603, 4.937], [8.432, 9.504, 3.772], [5.636, 8.044, 8.952]]}}, "run_times": ["melt and quench on the learned potential PET-MAD-S 1.6 (with VASP's single points, to correct its pressure), 6 runs (101 atoms): 3,335 to 5,422 s each on 4 vCPUs (AMD EPYC, Intel Xeon).", "r²SCAN+rVV10 relaxation in VASP, 6 runs (101 atoms): 153 to 423 s each on 16 vCPUs (AMD EPYC, Intel Xeon).", "r²SCAN response to a field in VASP, 4 runs (101 atoms): 501 to 1,337 s each on 16 vCPUs (AMD EPYC, Intel Xeon).", "r²SCAN+rVV10 force constants in VASP, 4 runs (101 atoms): 334 to 976 s each on 16 vCPUs (AMD EPYC, Intel Xeon).", "r²SCAN+rVV10 elastic constants in VASP, 5 runs (101 atoms): 759 to 1,149 s each on 16 vCPUs (AMD EPYC, Intel Xeon).", "HSE06 levels in VASP, 4 runs (101 atoms): 106 to 178 s each on 16 vCPUs (AMD EPYC, Intel Xeon).", "r²SCAN optical spectrum in VASP, 4 runs (101 atoms): 325 to 666 s each on 16 vCPUs (AMD EPYC, Intel Xeon).", "r²SCAN+rVV10 elastic constants in VASP, with no result: 842 s on 16 vCPUs (AMD EPYC)."]}